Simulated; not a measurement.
{"formula": "MnIr3Ga2", "space_group": "Cmmm", "property": "electric field gradients and quadrupole couplings", "method": {"name": "r²SCAN", "program": "dft", "known_error": "These runs use the DFT code's usual PAW data, as the ground state did."}, "notes": ["The gradients are for atoms at rest. Vzz is the tensor's principal value of largest size. A coupling is the size of eQVzz/h, for the isotope's tabulated quadrupole moment Q (Stone, IAEA, INDC(NDS)-0833, 2021). A site's number counts its element's sites in the structure's order.", "Spin–orbit coupling is left out, which can move the gradients at and beside Ir. In our tests it moved some heavy elements' by next to nothing, and Bi's in Bi₂Se₃ by over half.", "The gradients are those of the magnetic state, whose order, uneven filling of the orbitals or slight distortion can give a site a gradient or an asymmetry that the structure's symmetry forbids. Where it makes a site's atoms differ, the largest is given. An NQR line leaves out the hyperfine field of that order, which would split it.", "The remaining notes are on the crystal's structure and ground state.", "r²SCAN can give a metal moments that are too large, or that the real one lacks, and can choose the wrong order."], "caution": "Some of these results are doubtful; see the notes after them.", "values": {"sites": {"Mn": {"Vzz_1e21_V_per_m2": 1.14, "asymmetry": 0.1, "isotope": "55Mn", "quadrupole_coupling_size_MHz": 9.12, "highest_NQR_line_MHz": 2.73}, "Ir1": {"Vzz_1e21_V_per_m2": -2.6, "asymmetry": 0.85, "Vzz_axis": "along b", "isotope": "191Ir", "quadrupole_coupling_size_MHz": 51.4, "highest_NQR_line_MHz": 28.6}, "Ir2": {"Vzz_1e21_V_per_m2": 3.61, "asymmetry": 0.95, "Vzz_axis": "at 56° to its shortest bond (to Ga)", "isotope": "191Ir", "quadrupole_coupling_size_MHz": 71.2, "highest_NQR_line_MHz": 40.6}, "Ga1": {"Vzz_1e21_V_per_m2": 2.2, "asymmetry": 0.43, "isotope": "69Ga", "quadrupole_coupling_size_MHz": 9.08, "highest_NQR_line_MHz": 4.68}, "Ga2": {"Vzz_1e21_V_per_m2": -1.16, "asymmetry": 0.84, "isotope": "69Ga", "quadrupole_coupling_size_MHz": 4.81, "highest_NQR_line_MHz": 2.67}, "Ga3": {"Vzz_1e21_V_per_m2": -2.19, "asymmetry": 0.58, "isotope": "69Ga", "quadrupole_coupling_size_MHz": 9.07, "highest_NQR_line_MHz": 4.78}}}, "structure": {"cell": {"a": 4.281, "b": 12.855, "c": 6.055}, "sites": [["Mn", "4i", 0, 0.1685, 0], ["Ir", "4k", 0, 0, 0.2533], ["Ir", "8n", 0, 0.3357, 0.2556], ["Ga", "2b", 0.5, 0, 0], ["Ga", "2c", 0.5, 0, 0.5], ["Ga", "4j", 0, 0.1676, 0.5]], "relaxed_in": "r²SCAN", "starting_structure": "a calculated one from the Alexandria database"}, "ground_state": {"method": "r²SCAN", "program": "dft", "energy_above_hull_meV_per_atom": 6, "magnetic_order": "antiferromagnetic"}, "notes_on_the_results": {"notes": ["At Ir1, a coarser mesh of k-points changes the gradient by 10%.", "By Löwdin's projections in the DFT code, Ir1's d orbitals hold 8.15 electrons, and dxy + dx²−y² − (dxz + dyz)/2 − dz² is 0.00, with z along the axis of Vzz; Ir2's d orbitals hold 8.16 electrons, and dxy + dx²−y² − (dxz + dyz)/2 − dz² is +0.02, with z along the axis of Vzz. These counts move charge from anions to cations, so they compare only between sites with like neighbours, and to about 0.03 electron. A positive imbalance makes Vzz more positive, but uneven p orbitals, which aren't counted, often outweigh it.", "The gradient at Ir1 and Ir2 is less sure than the known error says.", "At Mn, Ga1, Ga2 and Ga3, a coarser mesh of k-points may change the gradient by up to a quarter, or by 0.04 × 10²¹ V/m² where it is small.", "Where the asymmetry is near 1, Vzz's sign and axis say little."]}, "run_times": {"this_property": ["r²SCAN single point with electric field gradients (24 atoms, 576 k-points, spin-polarised): 7.0 min on 16 vCPUs (Intel Xeon).", "r²SCAN single point with electric field gradients on a coarser k-mesh as a check (24 atoms, 288 k-points, spin-polarised): 2.2 min on 16 vCPUs (Intel Xeon).", "r²SCAN single point (24 atoms, 288 k-points, spin-polarised): 72 s on 16 vCPUs (AMD EPYC).", "Together these used 2.8 vCPU-hours."]}}